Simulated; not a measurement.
{"material": "amorphous As₃₂Ge₃₁Te₃₇", "nominal_atomic_percent": {"As": 32.0, "Ge": 31.0, "Te": 37.0}, "how_its_cells_were_made": "A learned potential (a NEP) cooled 6 melts of about 100 atoms (starting temperature 1200 K) at 0.7 K/ps, under 0.3 GPa, and another, PET-MAD, annealed them. VASP, in r²SCAN+rVV10 without spin, then relaxed each glass's atoms and volume at 0 K. The melts were cooled under a load, which was chosen to bring six trial glasses near their measured densities. So fast a quench leaves more disorder than a real glass has, and the composition may really crystallise or unmix.", "cells": 6, "density": {"method": "The volume that VASP's r²SCAN+rVV10 gave after the learned potential's quench.", "known_error": "It was about 4% under the measured density in 32 chalcogenide glasses and films.", "g_per_cm3": 5.23}, "thermal_conductivity": {"method": "Calculated by the harmonic theory of Allen and Feldman, in r²SCAN+rVV10 without spin, by our plane-wave PAW DFT code. That relaxed each cell's atoms again at its volume, to 0.003 eV/Å, and found its force constants by perturbation theory, at 300 eV and Γ. They were interpolated to 4×4×4 wavevectors, with the long-ranged forces of the Born charges. Those forces are left out in cells 1, 2, 3, 5 and 6, where the filled and empty levels at that k-point, which may be a defect's, lie within 0.5 eV, and the levels there are smeared by 0.05 eV. A mode's diffusivity sums its couplings to the others by the heat flux, and we gave that sum's delta function a Gaussian's standard deviation of 0.37 to 0.39 meV, which is four spacings of the lower half of the modes. The modes have Bose–Einstein statistics, and the structure is frozen at every temperature. Anharmonicity, the long free paths of sound waves, any electrons' heat and a film's interfaces are left out.", "known_error": "It usually reads low, and it failed its check on changes. For about 35 chalcogenide glasses and films at room temperature, it gave a median of about 0.75 of the measured value, and 0.6 to 1.15 for eight in ten. Most bulk selenides read about 0.7, as did Ge₂Sb₂Te₅, the best-measured film, while one laboratory's films and two Te-rich glasses mostly read high. It followed the changes among bulk Ge–Ga–Se glasses, but among like tellurides it did worse than assuming none. Other temperatures are unchecked, and many such glasses soften or crystallise below 600 K.", "numerical_tests": "In tests on about ten chalcogenide cells, another k-point moved the value at 300 K by up to 4%, and the recommended 500 eV by about 1% at most. Leaving out the Born charges' forces lowered it by 2 to 6%. VASP's force constants, with our own sum, gave 7% more in one cell. Twice the atoms moved GeSe₂'s by −1 ± 3%.", "cautions": ["Some of these results are doubtful; see the notes after them."], "at_300_k_w_per_m_k": 0.146, "its_standard_error_over_the_cells": 0.003, "by_cell_at_300_k_w_per_m_k": {"1": 0.149, "2": 0.134, "3": 0.145, "4": 0.154, "5": 0.148, "6": 0.147}, "thermal_diffusivity_at_300_k_mm2_per_s": 0.11, "by_temperature_w_per_m_k": {"100 K": 0.134, "150 K": 0.141, "200 K": 0.144, "250 K": 0.145, "300 K": 0.146, "400 K": 0.147, "500 K": 0.147, "600 K": 0.148}, "notes_on_the_results": {"cautions": ["In cell 5, some interpolated modes away from Γ are imaginary, and are left out."]}}, "minimum_thermal_conductivity": {"method": "Cahill and Pohl's formula, for comparison, with the speeds of sound from Voigt's averages of VASP's r²SCAN+rVV10 elastic constants. For those a learned potential proposed how the ions follow a strain.", "known_error": "It reads high. For about 35 chalcogenides, the value at 300 K was a median 1.3 times the measured one, and 1.1 to 2.1 for eight in ten. Such cells' Young's moduli average about 14% under the measured ones, so the speeds are probably a little low.", "longitudinal_and_transverse_speeds_km_per_s": [2.55, 1.39], "at_300_k_w_per_m_k": 0.3, "at_high_temperature_w_per_m_k": 0.31}, "thermodynamics": {"method": "Our harmonic sums over the same r²SCAN+rVV10 modes of our DFT code, at constant volume.", "known_error": "They weren't checked against measurements. They leave out anharmonicity, expansion, the glass transition and the configurational entropy.", "heat_capacity_j_per_g_k": {"100 K": 0.194, "150 K": 0.227, "200 K": 0.243, "250 K": 0.251, "300 K": 0.255, "400 K": 0.26, "500 K": 0.262, "600 K": 0.263}, "vibrational_entropy_at_300_k_j_per_k_and_mole_of_atoms": 42.4, "zero_point_energy_mev_per_atom": 24.3}, "vibrations": {"method": "Our sums over the same harmonic r²SCAN+rVV10 modes and Allen–Feldman diffusivities of our DFT code, with the cells pooled. A participation ratio is 1 where all atoms share a mode's energy equally.", "known_error": "They weren't checked against measurements. In four cells of various glasses, VASP's wavenumbers agreed within about 5 cm⁻¹ (root mean square). So small a cell describes the lowest band poorly, and overstates a localised mode's participation ratio.", "columns": ["per cent of the modes", "their mean diffusivity in mm²/s", "per cent of the conductivity at 300 K", "their mean participation ratio at Γ", "per cent of the infrared intensity at Γ, by the Born charges of cell 4"], "by_wavenumber_per_cm": {"0 to 20": [1.8, 0.589, 9.9, 0.28, 0.8], "20 to 40": [8.2, 0.308, 24.1, 0.4, 4.1], "40 to 60": [12.2, 0.208, 23.9, 0.4, 4.1], "60 to 80": [12.7, 0.151, 18.2, 0.44, 7.4], "80 to 100": [9.9, 0.106, 9.9, 0.43, 7.0], "100 to 120": [6.5, 0.067, 4.0, 0.32, 13.3], "120 to 140": [5.3, 0.038, 1.8, 0.21, 10.5], "140 to 160": [5.4, 0.024, 1.2, 0.15, 6.7], "160 to 180": [5.3, 0.021, 1.0, 0.12, 5.3], "180 to 200": [6.8, 0.021, 1.3, 0.13, 10.8], "200 to 220": [8.6, 0.027, 2.0, 0.16, 12.5], "220 to 240": [8.5, 0.024, 1.8, 0.16, 9.2], "240 to 260": [6.2, 0.016, 0.9, 0.11, 6.0], "260 to 280": [2.4, 0.005, 0.1, 0.05, 2.3], "280 to 300": [0.2, 0.0, 0.0, 0.03, 0.0]}}, "run_times": ["r²SCAN+rVV10 relaxation, perturbation theory and Allen–Feldman sums in our DFT code, 5 runs (100 atoms): 920 to 1,075 s each on 16 vCPUs (AMD EPYC).", "r²SCAN+rVV10 relaxation, perturbation theory with a field and Allen–Feldman sums in our DFT code (100 atoms): 1,001 s on 16 vCPUs (AMD EPYC)."]}